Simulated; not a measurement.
{"series": "Core levels of the products of the adsorption of single atoms on amorphous Al₂O₃ with 7.2 OH per nm²", "what_changes": "the element", "about": "These values are gathered from the members' own records, and the series may have further members that aren't given here. A pair of members is compared in the methods that have both. The methods disagree on it if two put it in opposite orders, each by more than any stated margin, and it's otherwise too close to tell if one is within that margin. Signs are counted likewise. A percentage is null where the mean size is within the margin. Agreement between methods doesn't show that they're right.", "quantities": [{"quantity": "shift from the substrate's own line, of a surface atom that the species has changed, in eV", "methods_and_checks": ["Plane-wave PAW DFT in VASP 6.6.1, as the difference of total energies with and without a core hole, corrected on a surface for the hole's periodic images. Each functional takes the same structure, which r²SCAN+rVV10 in our DFT code relaxed, mostly from a learned potential's proposal. Each element's binding energies are tied to one measured line, so the functionals' agreement on their size shows little, and it's their changes between members that test them. The runs have a frozen core, and on our test molecules r²SCAN's 2p shifts of Al, Si, P and S were on average 6 to 7% larger than all-electron PySCF's, by up to 0.6 eV, and some metals' were off by as large a share or more. A small shift whose initial- and final-state parts nearly cancel can be off by a larger one. A member with unlike atoms of an element gives the sort that its note names. Unless the quantity names an element, that atom can be of another element from one member to the next, as the one that binds comes first. Outside metals each face has its own zero, its vacuum level, so a change of binding energy between faces includes that of their potentials, and spectra wouldn't show it as it stands. Members can differ in their site and coverage, and their own records have the known errors."], "members": [{"member": "N", "note": "1s of surface O bonded to Al, and to N of the species; its sort is unchecked against measurements", "r²SCAN": 1.66, "HSE06": 1.71, "PBEsol": 1.84}, {"member": "O", "note": "2p3/2 of surface Al bonded to 4 O, and to O of the species", "r²SCAN": 0.66, "HSE06": 0.69, "PBEsol": 0.64}, {"member": "S", "note": "2p3/2 of surface Al bonded to 3 O, and to S of the species; its sort is unchecked against measurements", "r²SCAN": 0.44, "HSE06": 0.48, "PBEsol": 0.47}], "agreement": {"margin": 0.1, "all methods": {"on_each_member's_sign": {"agree": 3, "disagree": 0}, "on_each_pair's_order": {"agree": 3, "disagree": 0}}, "HSE06 against r²SCAN": {"on_each_member's_sign": {"agree": 3, "disagree": 0}, "on_each_pair's_order": {"agree": 3, "disagree": 0}, "mean_difference": 0.04, "mean_absolute_difference_as_percent_of_the_mean_size": 4.3, "mean_absolute_difference_in_changes_between_members_as_percent_of_their_mean_size": 1.6}, "PBEsol against r²SCAN": {"on_each_member's_sign": {"agree": 3, "disagree": 0}, "on_each_pair's_order": {"agree": 3, "disagree": 0}, "mean_difference": 0.0633, "mean_absolute_difference_as_percent_of_the_mean_size": 8.3, "mean_absolute_difference_in_changes_between_members_as_percent_of_their_mean_size": 16.4}}}]}